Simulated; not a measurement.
{"formula": "V3GaC", "space_group": "Cmcm", "property": "phonon-limited electrical resistivity", "method": {"name": "Harmonic phonons and their coupling to the electrons by linear response in r²SCAN, without spin–orbit coupling, and then the Boltzmann equation, whose result our own script scales to the converged plasma energy", "program": "dft", "known_error": "In our tests it gave 0.35 to 1.6 times the measured resistivities of 37 compounds, and typically 0.85 times."}, "notes": ["The mesh of phonons stands for a supercell 12 Å wide. The electrons' smearing of 0.4 eV, with which the phonons were calculated, can hide a weak charge-density wave. For the sums over the Fermi surface, the phonons and their coupling were interpolated onto a much denser mesh.", "The resistivity that is given without an axis is the inverse of the conductivity's mean over directions, the mean free path is a mean too, and the plasma energy a root mean square.", "In our tests on 20 superconductors, λ in r²SCAN was typically 1.5 times the value inferred from experiment."], "caution": "Some of these results are doubtful; see the notes after them.", "structure": {"cell": {"a": 2.971, "b": 10.171, "c": 7.938}, "sites": [["V", "4c", 0, 0.0395, 0.25], ["V", "8f", 0, 0.3719, 0.041], ["Ga", "4c", 0, 0.7456, 0.25], ["C", "4a", 0, 0, 0]], "relaxed_in": "r²SCAN", "starting_structure": "a calculated one from the Alexandria database"}, "values": {"resistivity_300K_microohm_cm": 72, "resistivity_by_axis_300K_microohm_cm": {"a": 61, "b": 120, "c": 59}, "resistivity_rise_300K_percent_per_K": 0.39, "resistivity_77K_microohm_cm": 8.3, "resistivity_of_8nm_wire_along_best_of_three_axes_300K_microohm_cm": 70, "current_weighted_mean_free_path_300K_nm": 2.7, "drude_lifetime_300K_fs": 9.2, "electronic_thermal_conductivity_by_wiedemann_franz_300K_W_per_m_K": 10, "plasma_energy_eV": 2.7, "plasma_energy_by_axis_eV": {"a": 2.9, "b": 2.2, "c": 3.0}, "root_mean_square_fermi_speed_1e6_m_per_s": 0.25, "states_of_both_spins_at_fermi_level_per_eV_per_atom": 0.53, "electron_phonon_coupling_lambda": 0.51, "transport_electron_phonon_coupling": 0.52, "phonon_energy_below_which_half_of_the_transport_coupling_lies_meV": 25, "phonon_energy_below_which_half_of_the_resistivity_at_77K_lies_meV": 17}, "ground_state": {"method": "r²SCAN", "program": "dft", "energy_above_hull_meV_per_atom": 15, "magnetic_order": "none"}, "notes_on_the_results": {"notes": ["In μΩ cm, the resistivity is 1207 times the transport coupling, λ_tr, over the square of the plasma energy in eV, times 0.91 for how fully 300 K excites the phonons, and times 0.94 for the rest: the current favours the states that scatter least, and the bands change within kT of the Fermi level. The rise with temperature and the value at 77 K are by Ziman's formula, which at 77 K lay 10 to 80% above the full Boltzmann equation in our tests.", "The mean free path is so short that a real crystal's resistivity would begin to saturate, below the value given. The wire is a square one along c, the best of three directions at right angles, whose walls scatter every electron diffusely. Wires in other directions may differ: in our two tests on cubic metals, they gave up to 7% more in NiAl, and about twice as much in ReO₃.", "The mean free path isn't scaled to the converged plasma energy, and its convergence with the mesh for the Fermi surface wasn't checked. With an eighth of the points on the mesh for the Fermi surface, the resistivity comes out within 1%, and the wire's differs by 1%. The full mesh's density of states is within 3% of the converged one. The phonons' own mesh wasn't refined. At q = (0, 0, 0.5), q = (0, 1, 0.5) and q = (0.5, 0.5, 0) in the reciprocal axes of the cell that is given, where a distortion would double the primitive cell, the phonons are merely interpolated, so an instability there could be missed."]}, "run_times": {"this_property": ["r²SCAN single point, 2 runs (10 atoms): 5 s (96 k-points) and 23 s (800 k-points) on 4 vCPUs (AMD EPYC).", "r²SCAN relaxation (10 atoms, 320 k-points, 5 steps): 12 s on 16 vCPUs (AMD EPYC).", "r²SCAN DFPT electron–phonon coupling with its ground state, Boltzmann resistivity and Eliashberg equations (10 atoms, 324 k-points, 12-point q-mesh, 6,144-point fine k- and q-mesh): 4.0 h on 60 vCPUs (AMD EPYC).", "Together these used 243 vCPU-hours."]}}